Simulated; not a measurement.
{"formula": "K2Sc2HfSe6", "space_group": "C2/m", "property": "spin–orbit splittings at the band edges", "method": {"name": "r²SCAN with spin–orbit coupling", "program": "dft", "known_error": "In our tests on 11 semiconductors with no atom heavier than tellurium, r²SCAN's split-off energies were typically 5% under the measured ones (in Carrier and Wei, arXiv:cond-mat/0403409), while its gaps are usually too narrow, and its spin splittings have had only one test against measurement (Sakano et al., arXiv:1205.3005)."}, "notes": ["The bands, and so the gap, were made self-consistent with spin–orbit coupling, with no atom moved.", "The crystal has an inversion, which with time reversal keeps every level twofold, so no band's spins are split.", "Coordinates of k are in the reciprocal axes of the conventional cell.", "The remaining notes are on the crystal's structure and ground state.", "The gap in r²SCAN+rVV10 is typically 20 to 30% too narrow, by our tests.", "With spin–orbit coupling a gap in r²SCAN+rVV10 is usually too narrow, so it needn't be nearer the real one than the gap without."], "caution": "Some of these results are doubtful; see the notes after them.", "structure": {"cell": {"a": 6.722, "b": 11.627, "c": 8.03, "beta": 106.42}, "sites": [["K", "4g", 0, 0.1678, 0], ["Sc", "4h", 0, 0.3328, 0.5], ["Hf", "2c", 0, 0, 0.5], ["Se", "4i", 0.2645, 0, 0.3044], ["Se", "8j", 0.232, 0.1636, 0.6965]], "relaxed_in": "r²SCAN+rVV10", "starting_structure": "a calculated one from the Alexandria database"}, "values": {"r²SCAN_gap_without_the_coupling_eV": 1.5, "r²SCAN_gap_with_the_coupling_eV": 1.35, "valence_top_at": "Γ", "conduction_bottom_at": "zone-boundary point k = (0, 1, 0)", "valence_spin_splitting_meV": 0, "valence_spin_splitting_coefficient_α_eV_Å": 0, "conduction_spin_splitting_meV": 0, "conduction_spin_splitting_coefficient_α_eV_Å": 0}, "ground_state": {"method": "r²SCAN+rVV10", "program": "dft", "energy_above_hull_meV_per_atom": 0, "magnetic_order": "none"}, "notes_on_the_results": {"notes": ["Without the coupling, the valence edge at Γ has three levels within 749 meV. With it, the second pair of levels there lies 253 meV lower than the first, and the third 968 meV lower. The closest fit to one threefold level has a split-off energy of 456 meV. That doesn't count as a value, since levels so far apart may be unrelated, and fit by chance.", "Without the coupling, the conduction edge isn't a threefold level that lies clear of the other bands, so it gets no split-off energy."]}, "run_times": {"this_property": ["r²SCAN single point (11 atoms, 32 k-points): 13 s on 4 vCPUs (Intel Xeon).", "r²SCAN single point (11 atoms, 180 k-points): 8 s on 16 vCPUs (AMD EPYC).", "r²SCAN single point with band energies (11 atoms, 32 k-points, bands at 76 k-points): 10 s on 16 vCPUs (AMD EPYC).", "r²SCAN single point with band energies, 2 runs (11 atoms, 32 k-points): 12 s (bands at 17 k-points) and 22 s (bands at 35 k-points) on 4 vCPUs.", "r²SCAN+SOC single point with band energies (11 atoms, 32 k-points, with a search for the band edges over many further k-points): 15 s on 16 vCPUs (AMD EPYC).", "Together these used 12 vCPU-minutes."]}}